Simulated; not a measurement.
{"formula": "BaCa2ZnS4", "space_group": "Cmcm", "property": "dielectric response", "method": {"name": "r²SCAN perturbation theory, at 0 K", "program": "dft", "known_error": "In our tests against measurements, in r²SCAN, electronic permittivities of main-group and closed-shell compounds were typically 4% too high (65 crystals)."}, "notes": ["The indices and the reflectance, at normal incidence, hold well below the gap and above the vibrations, and the polarisability is by Clausius and Mossotti's relation. A single permittivity is a mean over directions, and the single index and the reflectance follow from the mean electronic permittivity. The principal indices are listed lowest first, and the birefringence is their spread.", "Tensors have x along a and y in the plane of a and b, and a Born tensor is that of the atom at its site's listed position, with a row for each direction of the field. An element's sites are numbered in the structure's order.", "The listed frequencies are harmonic, at Γ and transverse, with each degenerate set given once, and a negative one is imaginary. Stability away from Γ wasn't calculated.", "The remaining notes are on the crystal's structure and ground state.", "The gap in r²SCAN is typically 20 to 30% too narrow, by our tests."], "caution": "Some of these results are doubtful; see the notes after them.", "values": {"static_permittivity": null, "electronic_permittivity": 4.8, "ionic_permittivity": null, "refractive_index": 2.19, "principal_refractive_indices": [2.172, 2.185, 2.217], "birefringence": 0.044, "reflectance_below_the_gap": 0.139, "electronic_polarisability_Å3_per_formula_unit": 25.9, "static_permittivity_tensor": null, "electronic_permittivity_tensor": [[4.91, 0, 0], [0, 4.77, 0], [0, 0, 4.72]], "born_charges_e": [{"site": "Ba", "mean": 2.69, "tensor": [[2.64, 0, 0], [0, 3.05, 0], [0, 0, 2.37]]}, {"site": "Ca", "mean": 2.34, "tensor": [[2.37, 0, 0], [0, 2.24, -0.04], [0, -0.08, 2.4]]}, {"site": "Zn", "mean": 1.86, "tensor": [[2.15, 0, 0], [0, 1.62, 0], [0, 0, 1.81]]}, {"site": "S1", "mean": -2.39, "tensor": [[-2.63, 0, 0], [0, -2.5, 0.32], [0, 0.26, -2.05]]}, {"site": "S2", "mean": -2.31, "tensor": [[-2.87, 0, 0], [0, -2.2, 0], [0, 0, -1.85]]}, {"site": "S3", "mean": -2.26, "tensor": [[-2.02, 0, 0], [0, -2.23, 0.14], [0, 0.17, -2.54]]}], "infrared_active_frequencies_cm-1": [-35, 82, 91, 99, 108, 114, 114, 137, 172, 186, 189, 193, 218, 238, 241, 248, 260, 268, 271, 315, 363], "permittivity_that_each_adds": null, "other_optical_frequencies_cm-1": [55, 59, 63, 82, 99, 122, 126, 136, 141, 151, 168, 177, 185, 188, 190, 194, 233, 245, 245, 252, 256, 268, 342, 347], "highest_polar_longitudinal_frequency_cm-1": 371}, "structure": {"cell": {"a": 4.047, "b": 13.739, "c": 13.954}, "sites": [["Ba", "4c", 0, 0.1118, 0.25], ["Ca", "8f", 0, 0.3702, 0.0508], ["Zn", "4c", 0, 0.8383, 0.25], ["S", "4a", 0, 0, 0], ["S", "4c", 0, 0.4323, 0.25], ["S", "8f", 0, 0.2634, 0.6191]], "relaxed_in": "r²SCAN", "starting_structure": "a calculated one from the Alexandria database"}, "ground_state": {"method": "r²SCAN", "program": "dft", "energy_above_hull_meV_per_atom": 27, "magnetic_order": "none"}, "notes_on_the_results": {"notes": ["The static permittivity is too unsure to count as a result. A vibration at Γ is imaginary, at 35i cm⁻¹, so in r²SCAN the crystal would distort, unless zero-point motion or heat holds it. The ions' response holds only at a minimum. Moving the atoms along the vibration at 35i cm⁻¹ would lower the space group to Cmc2_1. From the electrons and the real vibrations alone, the static permittivity would be 11.5 along a, 11.4 along b and 10.5 along c, with a mean of 11.1. That leaves out a polar vibration that came out imaginary or at zero, so a real crystal's value may be far higher for a field along that vibration's dipole.", "The lowest optical vibration's kinetic energy is 51% S, 35% Ba and 10% Ca, and the highest one's 81% S and 13% Ca.", "By site, the lowest vibration's kinetic energy is 39% S1, 35% Ba and 10% Ca.", "The structure's symmetry forbids piezoelectricity."]}, "run_times": {"this_property": ["r²SCAN DFPT Γ-point phonons, permittivity and Born charges with their ground state (16 atoms, 48 k-points, further k-points of its own for the field's response): 46 s on 16 vCPUs (AMD EPYC)."]}}